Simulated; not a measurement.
{"formula": "Sr3Zn2Bi4", "space_group": "C2/m", "property": "plasma frequency and Fermi velocity", "method": {"name": "r²SCAN+rVV10", "program": "The DFT code and BoltzTraP2 26.3.1", "known_error": "In our tests on 28 metals, its plasma frequencies missed the measured ones by 13% in the median and were mostly too high, most of all in the magnets Fe and FeSn, at 1.7 and 2.6 times the measured."}, "notes": ["BoltzTraP2 interpolated the bands from 1690 irreducible k-points. The sums over the Fermi surface are at 300 K, without spin–orbit coupling. The plasma frequency is Drude's, unscreened. All electrons are taken to have one mean free path λ, which isn't calculated. Correlations that make electrons heavier are left out."], "values": {"plasma_frequency_eV": 1.99, "rms_fermi_velocity_1e5_m_per_s": 5.23, "resistivity_times_mean_free_path_1e-16_ohm_m2": 68.1, "lowest_plasma_frequency_eV": 0.95, "highest_plasma_frequency_eV": 2.57, "resistivity_times_mean_free_path_along_best_axis_1e-16_ohm_m2": 45.9, "resistivity_times_mean_free_path_along_worst_axis_1e-16_ohm_m2": 233}, "structure": {"cell": {"a": 17.173, "b": 4.723, "c": 7.499, "beta": 112.47}, "sites": [["Sr", "2a", 0, 0, 0], ["Sr", "4i", 0.1398, 0, 0.6088], ["Zn", "4i", 0.3339, 0, 0.031], ["Bi", "4i", 0.208, 0, 0.1988], ["Bi", "4i", 0.4969, 0, 0.6976]], "relaxed_in": "r²SCAN+rVV10", "starting_structure": "a calculated one from the Alexandria database"}, "ground_state": {"method": "r²SCAN+rVV10", "program": "dft", "energy_above_hull_meV_per_atom": 25, "magnetic_order": "none"}, "notes_on_the_results": {"notes": ["The plasma frequency is 2.57 eV along c, 2.10 along b and 0.95 normal to the bc plane, with a root mean square of 1.99. On their own k-mesh, these sums have 0.17 states per eV and atom at the Fermi level.", "The resistivity times λ is 45.9 × 10⁻¹⁶ Ω m² along c, 55.7 along b and 233 normal to the bc plane, with a harmonic mean of 68.1."]}, "run_times": {"this_property": ["r²SCAN+rVV10 single point with band energies, 7 runs (9 atoms, 160 k-points): from 15 s (bands at 86 k-points) to 47 s (bands at 1,690 k-points) on 16 vCPUs (AMD EPYC), summing to 2.8 min.", "BoltzTraP2, band interpolation and Boltzmann transport, 4 runs (9 atoms): from 2 s (3 bands, 86 irreducible k-points) to 17 s (4 bands, 1,690 irreducible k-points) on 4 vCPUs (AMD EPYC), summing to 29 s.", "Together these used 46 vCPU-minutes."]}}